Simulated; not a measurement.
{"material": "amorphous Ni₅₄Si₃₄B₁₂", "nominal_atomic_percent": {"B": 12.0, "Ni": 54.0, "Si": 34.0}, "how_its_cells_were_made": "The learned potential PET-MAD-S 1.6 cooled 6 melts of about 100 atoms (starting temperature 2100 to 2500 K) at 59 to 69 K/ps, with its pressure corrected to DFT's, to 45% of their starting temperature, and then to 300 K in a few ps. VASP, in r²SCAN at one k-point, without spin, then relaxed each glass's atoms and volume at 0 K. So fast a quench leaves more disorder than a real glass has, and the composition may really crystallise or unmix.", "cell": "Number 4 of 6. One cell's values scatter about the glass's.", "atoms_in_the_cell": {"B": 12, "Ni": 54, "Si": 34}, "structure": {"method": "A learned potential's quench, relaxed in r²SCAN by VASP.", "cubic_cell_side_angstrom": 10.284, "positions_angstrom": {"B": [[5.33, 8.91, 6.0], [3.7, 0.75, 0.74], [10.08, 9.01, 7.73], [6.09, 1.66, 2.54], [4.18, 3.47, 9.87], [3.85, 1.7, 9.62], [5.37, 7.56, 7.03], [6.81, 0.69, 3.81], [2.57, 0.1, 1.69], [7.15, 2.01, 5.11], [1.01, 5.51, 9.51], [2.9, 2.89, 8.87]], "Ni": [[3.03, 1.21, 7.65], [0.36, 9.66, 4.48], [3.49, 8.27, 6.54], [2.8, 1.96, 5.11], [8.74, 0.91, 4.41], [2.68, 9.88, 3.68], [10.09, 3.44, 2.81], [4.33, 9.27, 1.66], [2.66, 5.84, 5.36], [4.66, 3.32, 7.69], [9.73, 2.98, 7.38], [4.3, 7.03, 8.62], [8.59, 9.2, 1.15], [3.99, 6.91, 1.15], [9.09, 7.37, 4.84], [1.0, 3.39, 9.31], [9.63, 5.83, 0.42], [0.87, 3.72, 5.1], [0.06, 7.28, 8.77], [9.66, 0.81, 10.19], [2.97, 4.92, 9.16], [6.77, 6.75, 8.22], [7.52, 8.96, 3.68], [3.94, 4.46, 1.46], [5.23, 1.98, 4.48], [1.9, 0.93, 10.03], [5.41, 0.29, 10.05], [0.45, 1.38, 5.95], [6.08, 5.73, 1.77], [1.46, 4.8, 1.1], [8.8, 5.01, 4.09], [7.69, 2.75, 3.18], [8.19, 6.9, 2.28], [9.2, 3.3, 0.47], [4.96, 5.7, 6.53], [0.63, 10.14, 1.93], [8.78, 0.35, 7.7], [5.92, 9.12, 8.16], [7.38, 5.11, 9.98], [7.04, 8.0, 6.02], [2.28, 3.32, 3.05], [1.37, 7.45, 3.84], [4.97, 2.31, 1.06], [6.59, 0.25, 5.91], [2.05, 7.18, 10.12], [4.75, 5.73, 3.87], [1.91, 9.1, 8.37], [7.1, 2.46, 7.13], [5.15, 9.64, 4.01], [0.84, 5.11, 7.37], [6.51, 4.08, 5.12], [7.35, 1.6, 0.76], [8.55, 5.1, 6.56], [0.89, 7.86, 6.37]], "Si": [[7.57, 9.9, 9.55], [2.2, 8.28, 1.88], [8.93, 3.08, 5.27], [3.68, 1.55, 2.83], [3.66, 7.76, 4.35], [0.61, 0.87, 8.18], [0.52, 8.97, 10.24], [6.6, 4.63, 7.6], [5.43, 1.04, 7.87], [2.29, 6.72, 7.78], [9.2, 1.39, 2.09], [1.88, 9.91, 6.14], [6.98, 6.34, 4.45], [4.03, 3.93, 5.3], [9.29, 4.76, 8.74], [8.21, 7.43, 9.95], [8.39, 2.18, 8.98], [8.81, 7.27, 7.23], [5.17, 5.54, 9.99], [3.91, 8.85, 9.75], [1.85, 3.09, 7.03], [5.63, 7.69, 2.73], [0.06, 5.87, 2.61], [8.06, 4.64, 1.89], [2.62, 5.78, 2.83], [6.51, 9.96, 1.86], [4.17, 0.3, 5.86], [8.87, 9.41, 5.84], [5.64, 3.79, 2.84], [6.25, 3.11, 9.56], [0.9, 1.53, 3.72], [9.76, 8.38, 2.88], [1.08, 2.52, 1.15], [0.37, 5.85, 5.25]]}}, "density": {"method": "The volume that VASP's r²SCAN gave after the learned potential's quench.", "known_error": "Against 31 measured amorphous metals it was 3% high on average, and its root-mean-square error in a change was 9%.", "g_per_cm3": 6.49}, "resistivity": {"method": "Calculated by the Kubo–Greenwood formula, in r²SCAN without spin, by our plane-wave PAW DFT code, at 500 eV on a shifted 3×3×3 mesh. The formula's delta function is broadened to a half-width of 0.1 eV at 1/e of its height. The conductivity is averaged over the axes. The structure is VASP's relaxed one, with no thermal motion, so the temperature enters only by the Fermi function. Spin–orbit coupling, localisation beyond the cell, and a real sample's impurities, voids and surfaces are left out.", "known_error": "It narrowly missed our bar on 93 measured amorphous metals with under 40% of Mn, Fe and Co. It was about 10% low on average, and the root-mean-square error of the logarithm was 26% (32% among films), against 53% for one constant. By a split made afterwards, the 71 that are based on transition metals give 21% against 28%, with 83% of clearly different pairs in the right order, where our bar is 85%. All ten that measure over 300 µΩ cm came out at 0.4 to 0.7 of that. Only one of the 93 held nitrogen, and none was a boride or phosphide of an early transition metal.", "cautions": ["Some of these results are doubtful; see the notes after them."], "at_300_k_microohm_cm": 205.0, "at_other_broadenings_microohm_cm": {"0.05 eV": 260.0, "0.2 eV": 187.0, "0.4 eV": 183.0}, "notes_on_the_results": {"cautions": ["In this cell, the program found no broadening at which the conductivity is level at 300 K.", "Halving or doubling the broadening changes it by over a fifth, so it isn't converged.", "The ten checked alloys that were calculated at over 200 µΩ cm came out at 0.5 to 1.4 of their measured values, and mostly too low."]}}, "density_of_states": {"method": "Our sums over the same levels, in r²SCAN without spin, by our plane-wave PAW DFT code, each broadened by exp(−x²/s²) with s = 0.15 eV, and counting both spins.", "known_error": "It wasn't checked against measurements. A measured Sommerfeld coefficient is larger than the bare one, by the electrons' coupling to vibrations and spins.", "at_the_fermi_level_per_ev_and_atom": 0.33}, "run_times": ["r²SCAN ground state and Kubo–Greenwood sums in our DFT code (100 atoms): 130 s on 16 vCPUs (AMD EPYC)."]}